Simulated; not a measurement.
{"material": "amorphous Si₇₆P₁₆B₈ oxide", "family": "silicate glasses and oxynitrides", "design": {"base": "Si", "second": "P", "second_percent": 16, "third": "B", "third_percent": 8, "fourth": null, "fourth_percent": 0, "nitrogen": 0}, "nominal_atomic_percent": {"B": 2.63, "O": 67.11, "P": 5.26, "Si": 25.0}, "method": "The learned potential PET-MAD-S 1.6 cooled 6 melts of about 100 atoms (starting temperature 4400 to 4500 K) at 120 K/ps, with its pressure corrected to DFT's, to 45% of their starting temperature, and then to 300 K in a few ps. r²SCAN+rVV10 then relaxed each glass's atoms and volume at 0 K. Springs kept the hot anions from pairing. So fast a quench leaves more disorder than a real glass has, and the composition may really crystallise or unmix. VASP then calculated the cells in r²SCAN+rVV10 at one k-point, without spin. A cell counts as relaxed if no force is over 0.15 eV/Å. A learned potential proposes how the ions follow a strain or a field, and directions in which it slides are pinned. That can leave one cell's modulus a fifth too high. The moduli are Voigt's averages, an upper bound. Neighbours are counted within 1.32 times the cation's usual distance to its three nearest anions, and their means are over the cations. The mean bond length averages each kind of bond's median. The formation energy is from the elements' crystals and molecules, whose runs had their own cutoff and k-meshes, with no correction. The electrons' responses are plain r²SCAN's. The spectrum is of independent electrons on a finer mesh, with the empty bands raised by HSE06's shift. Tauc's line is fitted where α is 30,000 to 200,000 per cm, and no gap is given where it ends well below the cells' lowest transitions. The index is at 633 nm, from ε∞ in a finite field, with that spectrum's dispersion.", "check_against_measurements": {"summary": "Against measurements on dense films and bulk glasses of oxides and oxynitrides, this method's mean error, and its root-mean-square error in a change, were: density 1% low and 5% (45 cases); Young's modulus 18% low and 21% (29 cases); index 1% high and 3% (34 cases); dielectric constant κ 3% low and 37% (76 cases); Tauc gap 13% low and 23% (31 cases, and 1 with no value). Over amorphous materials of all sorts, they were 1% high and 2% for 50 bond lengths, and 1% high and 13% for 53 coordination numbers. No formation energy or thermal conductivity was compared.", "properties": {"density": {"bar": "met", "least_change_taken_as_resolved": "12%"}, "Young's modulus": {"bar": "missed, with an error in a change of 21% (23% among films), against a bar of 11% and 64% for predicting no change", "least_change_taken_as_resolved": "26%"}, "refractive index": {"bar": "missed, with an error in a change of 4.1% among films, against a bar of 3.5% and 19% for predicting no change", "least_change_taken_as_resolved": "7%"}, "dielectric constant κ": {"bar": "missed, with an error in a change of 37% (45% among films), against a bar of 15% and 90% for predicting no change", "least_change_taken_as_resolved": "57%"}, "Tauc gap": {"bar": "missed, with an error in a change of 23%, against a bar of 9% and 39% for predicting no change", "least_change_taken_as_resolved": "26%"}, "mean bond length": {"bar": "missed, with an error in a change of 2.7% among films, against a bar of 2% and 22% for predicting no change", "least_change_taken_as_resolved": "4%"}, "mean coordination number": {"bar": "missed, with an error in a change of 13% (15% among films), against a bar of 10% and 69% for predicting no change", "least_change_taken_as_resolved": "17%"}}}, "density_g_per_cm3": {"mean": 2.245, "standard_error": 0.029, "cells": 6}, "youngs_modulus_gpa": {"mean": 53.639, "standard_error": 4.739, "cells": 6}, "refractive_index": {"mean": 1.473, "standard_error": 0.01, "cells": 4}, "static_dielectric_constant": {"mean": 3.911, "standard_error": 0.104, "cells": 4}, "tauc_gap_ev": {"mean": 7.661, "standard_error": 0.233, "cells": 4}, "mean_coordination": {"mean": 3.944, "standard_error": 0.009, "cells": 6}, "mean_bond_length_angstrom": {"mean": 1.593, "standard_error": 0.002, "cells": 6}, "formation_energy_ev_per_atom": {"mean": -2.795, "standard_error": 0.013, "cells": 6}, "reuss_lower_bound_on_youngs_modulus_gpa": 43.968, "neighbours": {"B": {"O": {"number": 3.0, "median_distance_angstrom": 1.372}}, "O": {"B": {"number": 0.119, "median_distance_angstrom": 1.372}, "P": {"number": 0.319, "median_distance_angstrom": 1.56}, "Si": {"number": 1.495, "median_distance_angstrom": 1.618}}, "P": {"O": {"number": 4.031, "median_distance_angstrom": 1.56}}, "Si": {"O": {"number": 4.027, "median_distance_angstrom": 1.618}}}, "spectrum": {"note": "Near and below the gap it includes the defect states that so fast a quench leaves.", "photon_energy_ev": [6.7, 7.2, 7.7, 8.2, 8.7, 9.2, 9.7, 10.2, 10.7], "epsilon_2": [0.011, 0.023, 0.048, 0.088, 0.167, 0.328, 0.646, 1.032, 1.398]}, "notes_on_the_results": {"remarks": ["HSE06's highest filled and lowest empty levels at Γ, which may be a defect's, lie 6.39, 5.66, 5.15, 6.73 eV apart in the cells. It puts the six levels on each side of the gap 1.12 eV further apart, on average, than r²SCAN does.", "Tauc's line is fitted to the cells' mean r²SCAN spectrum of independent electrons, raised by that much, where α is 30,000 to 200,000 cm⁻¹. α first reaches 10,000 cm⁻¹ at 7.60 eV and 100,000 cm⁻¹ at 9.30 eV.", "The cells' own indices are 1.463, 1.478, 1.497, 1.453, and those cells' mean density is 2.248 g/cm³."]}, "run_times": ["melt and quench on the learned potential PET-MAD-S 1.6 (with VASP's single points, to correct its pressure), 6 runs (100 to 101 atoms): 8,097 to 10,978 s each on 4 vCPUs (AMD EPYC).", "r²SCAN+rVV10 relaxation in VASP, 6 runs (100 to 101 atoms): 284 to 616 s each on 16 vCPUs (AMD EPYC, Intel Xeon).", "r²SCAN response to a field in VASP, 4 runs (100 to 101 atoms): 1,090 to 1,858 s each on 16 vCPUs (AMD EPYC).", "r²SCAN response to a field in VASP (again, by damped steps, as the Born charges had missed their sum rule), 4 runs (100 to 101 atoms): 1,343 to 3,981 s each on 16 vCPUs (AMD EPYC, Intel Xeon).", "r²SCAN+rVV10 force constants in VASP, 4 runs (100 to 101 atoms): 608 to 1,635 s each on 16 vCPUs (AMD EPYC).", "r²SCAN+rVV10 elastic constants in VASP, 6 runs (100 to 101 atoms): 763 to 1,306 s each on 16 vCPUs (AMD EPYC, Intel Xeon).", "HSE06 levels in VASP, 4 runs (100 to 101 atoms): 161 to 236 s each on 16 vCPUs (AMD EPYC).", "r²SCAN optical spectrum in VASP, 4 runs (100 to 101 atoms): 383 to 700 s each on 16 vCPUs (AMD EPYC, Intel Xeon)."]}